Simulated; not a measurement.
{"formula": "Na4Fe3AlO8", "space_group": "P1", "property": "orbital make-up of the electronic states", "method": {"name": "r²SCAN+U (U = 2.5 eV on Fe), with Löwdin's projections of the states", "program": "our DFT code", "known_error": "In our tests on eleven compounds of Cr to Ni, VASP's U, which acts on other orbitals than our DFT code's, gave the d states 1 to 9 points more of the valence edge, in one made the lowest empty state another band's, and moved the d states' centre up by up to 0.4 eV and the anion's p down by up to 0.6 in the five where those were compared, while another choice of orbitals often changes a share by 10 to 60% of itself."}, "notes": ["Our DFT code projects the states on free atoms' orbitals, made orthogonal by Löwdin's method, and our own script averages over energy, so counts and shares are approximate.", "A shell's centre is the mean energy of the middle 80% of its filled states, over all its element's atoms, and its marks are the means around their 10% and 90% points. Its count includes its share of the bonds, so a formally empty shell has one too.", "What a shell has below the lowest energy that is counted, as in the 2s bands of N, O and F, is left out, so its count can be short.", "Energies are from the valence-band top, and states are counted down to −12 eV. A shell may have gaps between its marks, so its centre is a mean and needn't be a level. Weight in a distant band can pull a mark far out, and the centre too.", "The U lowers the filled states of the shell that it acts on and raises the empty ones, so these figures depend on its size.", "The shares of the highest filled and the lowest empty state are means over any states that are degenerate with them. Those within 0.3 eV can differ, since a flatter band nearby can outweigh that state.", "The rest of the states lies in shells that aren't named, such as most elements' outer s, or in no orbital, as between the atoms. Most metals' empty p shells aren't projected on, so their neighbours' counts and shares take in part of that weight.", "The remaining notes are on the crystal's structure and ground state.", "In our tests on oxides, the gap in r²SCAN with a U missed measured ones by 0.5 eV on average, and was about as often too wide as too narrow.", "r²SCAN+U can choose the wrong magnetic order, or give one to a crystal that really has none."], "structure": {"cell": {"a": 5.327, "b": 5.621, "c": 7.094, "alpha": 89.89, "beta": 90.04, "gamma": 90.14}, "sites": [["Na", "1a", 0, 0, 0], ["Na", "1a", 0.0011, 0.4919, 0.7488], ["Na", "1a", 0.4955, 0.1431, 0.2485], ["Na", "1a", 0.4976, 0.6467, 0.5081], ["Fe", "1a", 0.011, 0.0049, 0.5041], ["Fe", "1a", 0.0143, 0.5042, 0.2529], ["Fe", "1a", 0.514, 0.6403, 0.9947], ["Al", "1a", 0.5124, 0.1391, 0.7523], ["O", "1a", 0.3599, 0.0336, 0.5476], ["O", "1a", 0.3608, 0.5332, 0.2158], ["O", "1a", 0.4335, 0.965, 0.9527], ["O", "1a", 0.4328, 0.4419, 0.7879], ["O", "1a", 0.8398, 0.1179, 0.7167], ["O", "1a", 0.8594, 0.6178, 0.0349], ["O", "1a", 0.9327, 0.683, 0.4671], ["O", "1a", 0.9348, 0.1816, 0.2866]], "relaxed_in": "r²SCAN+U (U = 2.5 eV on Fe)", "starting_structure": "a calculated one from the Materials Project"}, "values": {"filled_shells": {"Fe 3d": {"electrons_per_atom": 5.7, "centre_eV": -4.62, "lower_mark_eV": -5.9, "upper_mark_eV": -0.8}, "Al 3p": {"electrons_per_atom": 0.7, "centre_eV": -2.9, "lower_mark_eV": -4.7, "upper_mark_eV": -1.4}, "O 2p": {"electrons_per_atom": 5.2, "centre_eV": -2.0, "lower_mark_eV": -4.5, "upper_mark_eV": -0.4}}, "shares_within_0.3_eV_of_the_valence_band_top_percent": {"O 2p": 80, "Fe 3d": 17, "the rest": 3}, "shares_within_0.3_eV_of_the_conduction_band_bottom_percent": {"Fe 3d": 85, "O 2p": 11, "the rest": 3}, "shares_of_the_highest_filled_state_percent": {"O 2p": 82, "Fe 3d": 15, "the rest": 3}, "shares_of_the_lowest_empty_state_percent": {"Fe 3d": 89, "O 2p": 8, "the rest": 3}}, "ground_state": {"method": "r²SCAN+U", "program": "our DFT code", "energy_above_hull_meV_per_atom": 14, "magnetic_order": "antiferromagnetic"}, "run_times": {"this_property": ["Our DFT code, r²SCAN+U single point with density of states (32 atoms, 75 k-points, 440-point k-mesh for the density of states, spin-polarised): 8.3 min on 16 vCPUs (Intel Xeon)."]}}